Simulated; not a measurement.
{"formula": "MgAu14Ga", "space_group": "P4/mmm", "property": "Mössbauer parameters", "of": {"nucleus": "197Au"}, "method": {"name": "r²SCAN", "program": "dft", "known_error": "Those of linear gold(I) were 11 to 38% too small, and those of square-planar gold(III) up to 1.9 mm/s off, most of all where the measured one is near zero."}, "notes": ["Spin–orbit coupling is left out, which can move the gradients at and beside Au. In our tests it moved some heavy elements' by next to nothing, and Bi's in Bi₂Se₃ by over half."], "caution": "Some of these results are doubtful; see the notes after them.", "values": {"sites": {"Au1": {"isomer_shift_mm_per_s": null, "quadrupole_splitting_mm_per_s": 0.05}, "Au2": {"isomer_shift_mm_per_s": null, "quadrupole_splitting_mm_per_s": 0.29, "Vzz_1e21_V_per_m2": 2.71, "asymmetry": 0, "Vzz_axis": "along c"}, "Au3": {"isomer_shift_mm_per_s": null, "quadrupole_splitting_mm_per_s": -0.18, "Vzz_1e21_V_per_m2": -1.64, "asymmetry": 0.43, "Vzz_axis": "at right angles to c (towards a neighbouring Au)"}, "Au4": {"isomer_shift_mm_per_s": null, "quadrupole_splitting_mm_per_s": -1.18, "Vzz_1e21_V_per_m2": -11.1, "asymmetry": 0.13, "Vzz_axis": "along c"}, "Au5": {"isomer_shift_mm_per_s": null, "quadrupole_splitting_mm_per_s": -0.62, "Vzz_1e21_V_per_m2": -5.72, "asymmetry": 0.39, "Vzz_axis": "at right angles to c"}}}, "structure": {"cell": {"a": 5.81, "c": 8.227}, "sites": [["Mg", "1a", 0, 0, 0], ["Au", "1b", 0, 0, 0.5], ["Au", "1d", 0.5, 0.5, 0.5], ["Au", "2e", 0, 0.5, 0.5], ["Au", "2f", 0, 0.5, 0], ["Au", "8r", 0.25, 0.25, 0.2444], ["Ga", "1c", 0.5, 0.5, 0]], "relaxed_in": "r²SCAN", "starting_structure": "a calculated one from the Alexandria database"}, "ground_state": {"method": "r²SCAN", "program": "dft", "energy_above_hull_meV_per_atom": 26, "magnetic_order": "none"}, "notes_on_the_results": {"notes": ["The parameters are for atoms at rest. Velocities are for the γ ray of 77.3 keV. The splitting has the sign of eQVzz, for the ground level's tabulated quadrupole moment Q of +547 mb (Stone, IAEA, INDC(NDS)-0833, 2021). A site's number counts its element's sites in the structure's order.", "At Au1 the isomer shift comes out as −0.82 mm/s.", "At Au1, a coarser mesh of k-points changes the quadrupole splitting by 0.02 mm/s.", "So its gradient, in 10²¹ V/m², isn't given as a value: Vzz = +0.48 along c and η = 0.", "At Au2 the isomer shift comes out as −0.43 mm/s.", "At Au3 the isomer shift comes out as −0.92 mm/s.", "At Au3, a coarser mesh of k-points changes the quadrupole splitting by 0.02 mm/s.", "At Au4 the isomer shift comes out as +0.42 mm/s.", "At Au5 the isomer shift comes out as −0.13 mm/s.", "By Löwdin's projections in the DFT code, Au2's d orbitals hold 9.80 electrons, and dxy + dx²−y² − (dxz + dyz)/2 − dz² is 0.00, with z along the axis of Vzz; Au4's d orbitals hold 9.75 electrons, and dxy + dx²−y² − (dxz + dyz)/2 − dz² is −0.01, with z along the axis of Vzz; Au5's d orbitals hold 9.76 electrons, and dxy + dx²−y² − (dxz + dyz)/2 − dz² is 0.00, with z along the axis of Vzz. These counts move charge from anions to cations, so they compare only between sites with like neighbours, and to about 0.03 electron. A positive imbalance makes Vzz more positive, but uneven p orbitals, which aren't counted, often outweigh it.", "The isomer shift is against a source in Pt, from the density at the nucleus by a straight line that is fitted to the measured shifts of 12 sites. It misses those by nearly a fifth of their range, so the shift isn't given as a value."]}, "run_times": {"this_property": ["r²SCAN single point with electric field gradients (16 atoms, 640 k-points): 2.4 min on 4 vCPUs (Intel Xeon).", "r²SCAN single point with electric field gradients on a coarser k-mesh as a check (16 atoms, 360 k-points): 78 s on 4 vCPUs (Intel Xeon).", "r²SCAN single point (16 atoms, 768 k-points): 47 s on 16 vCPUs (Intel Xeon).", "Together these used 27 vCPU-minutes."]}}